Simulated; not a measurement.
{"layers_of": "N", "formula": "N", "series": "Only the coverage changes.", "face": "Mo(111)", "about": "Part of a network of reactions for the thermal atomic layer deposition of Mo on itself. The slab was cut from the crystal at rev-vdW-DF2's lattice (a = 3.149 Å), and is 9.7 Å thick, with its lowest 50% of atoms held. In rev-vdW-DF2 its surface energy is 8% above that of the lowest face that was tried, (110). In rev-vdW-DF2's tests of this slab with Cl, CO and an adatom, a finer k-mesh than the energies' moved an energy of adsorption by up to 0.03 eV (1.5%), a wider cell (where the site was the same) by 0.010 eV (0.6%), and more held layers by 0.06 eV (3.7%), where the percentages are of those energies' mean size.", "method": "Plane-wave PAW DFT in our DFT code. rev-vdW-DF2 made the structures and vibrations, from starts that learned potentials proposed, and r²SCAN+rVV10, optB88-vdW and RPBE are single points on those structures. optB88-vdW is close kin to rev-vdW-DF2, so their agreement shows little. RPBE has no dispersion, so it binds large fragments too weakly, to the slab and to each other. A star marks what is adsorbed. Energies are electronic, with no zero-point energy unless they say so. PET-MAD ran with D3 dispersion. The slab is Mo84, with its lowest 42 atoms held, in a cell of 1.20 nm² by 25 Å, with a dipole correction. Its k-mesh is 2×2 shifted for structures and 3×3 shifted for energies, which are extrapolated from a Gaussian smearing of 0.2 eV. Each energy had a search for lower electronic states. rev-vdW-DF2's also tested for a magnet, and the other methods have spin only where it found one. Each layer is the lowest that was found with every copy whole and touching the slab, and with no atom of the slab over about 1.8 Å from its site. It has to repeat with the cell, so an order that doesn't fit is missed. Copies may not come within bonding distance, of about 1.25 single bonds, except by metal, Si or B atoms, or as bare P. Nothing here tests a layer against breaking up, or against a compound of the film.", "known_errors": ["Against 9 binding energies of H, O and small molecules on Ru, Rh and Ir, derived from measurements, the mean absolute error was 0.33 eV (29% of the mean size) in rev-vdW-DF2, 0.49 (43%) in r²SCAN+rVV10, 0.33 (29%) in optB88-vdW and 0.29 (25%) in RPBE. In rev-vdW-DF2, all of them were too strong. RPBE's error is mostly that of NH₃ and two alkanes, which it binds too weakly or not at all. In rev-vdW-DF2, 7 differences between them of over 0.2 eV (0.61 on average) were 25% off, and 100% had the right sign. So rev-vdW-DF2 missed our pass mark (0.2 eV and 25%, with differences under 50% off and 85% right in sign). Trends between faces are barely tested. No measured case had a halogen, a precursor or a large ligand, or was on Mo or a compound.", "Against the 7 densest layers seen in vacuum on Ru and Rh, the mean absolute error was 0.10 of a layer (17% of the mean size) in rev-vdW-DF2, 0.14 (23%) in r²SCAN+rVV10, 0.10 (17%) in optB88-vdW and 0.08 (14%) in RPBE. Ours end where one more molecule binds by under 30 kT, partly at assumed temperatures, and Cl's and Br's were 56% and 31% too dense in rev-vdW-DF2, though slow sticking may limit the measured ones. Against 2 measured falls of binding with coverage on Ru, the mean absolute error was 0.18 eV (41% of the mean size) in rev-vdW-DF2, 0.15 (34%) in r²SCAN+rVV10, 0.18 (40%) in optB88-vdW and 0.07 (16%) in RPBE. So rev-vdW-DF2 met our pass mark (20% in the layers, and 0.2 eV and 50% in the falls). No measured case was of a large ligand, or on Mo or a compound.", "For 42 random fragments and faces, a search twice as long from another seed differed by 0.010 eV a copy on average over 216 counts (4% of their mean change with coverage), and 0.24 at worst, where no atom of the slab had moved by over 0.8 Å. Where one had, it was 0.037 eV a copy on average over 69 counts (11% of their mean change with coverage), and 0.23 at worst.", "In 54 random cases with no spin in the narrower cells, VASP's r²SCAN+rVV10 gave the changes in a copy's mean energy with coverage within 0.011 eV of this program's on average (2.4% of their mean size), and 0.05 eV at worst."], "search": "At each count the learned potential PET-MAD began 64 to 96 relaxations, of ordered and random arrangements and of changes to the lowest. Another learned potential also ranked the lowest, with short anneals. DFT relaxed up to 4 of each count, and a lower one may exist.", "reaction": "½ N2(g) → N*", "how_to_read": "A further copy's energy is the mean for those added since the row before. Structures have z from the clean slab's highest atom. Only the last listed copy vibrates, with everything else still, and it needn't be a typical one.", "clean_face_in_rev-vdW-DF2": {"sides_Å": [[11.78, 0.0], [-5.89, 10.2]], "repeats_of_its_smallest_cell": 7, "work_function_eV": 4.27}, "layers": [{"copies": 1, "per_nm²": 0.8, "each_further_copy_eV": {"rev-vdW-DF2": -1.58, "r²SCAN+rVV10": -1.66, "optB88-vdW": -1.52, "RPBE": -1.07, "range": "0.59 eV, 40% of their mean size (0.14 eV without RPBE)", "signs": "agree"}, "in_rev-vdW-DF2": {"copies_by_their_bonds": {"N to 4 Mo": 1}, "bonds_to_the_slab_Å": {"N–Mo": "2.02 to 2.11"}, "mean_bader_charge_e": -1.29, "work_function_eV": 4.27, "largest_move_of_a_slab_atom_Å": 0.23, "the_last_copy's_wavenumbers_cm-1": "366 411 500", "structure_Å": "N 3.24 7.15 0.36"}}, {"copies": 7, "per_nm²": 5.8, "each_further_copy_eV": {"rev-vdW-DF2": -1.62, "r²SCAN+rVV10": -1.69, "optB88-vdW": -1.58, "RPBE": -1.11, "range": "0.58 eV, 39% of their mean size (0.11 eV without RPBE)", "signs": "agree"}, "in_rev-vdW-DF2": {"copies_by_their_bonds": {"N to 4 Mo": 7}, "bonds_to_the_slab_Å": {"N–Mo": "1.98 to 2.27"}, "to_the_nearest_other_copy_Å": "3.45 to 4.12", "mean_bader_charge_e": -1.31, "work_function_eV": 4.28, "largest_move_of_a_slab_atom_Å": 0.63, "the_last_copy's_wavenumbers_cm-1": "340 420 528", "structure_Å": "N 6.78 4.11 0.35; N 1.35 6.46 0.34; N 9.93 1.30 0.38; N -0.21 9.99 0.37; N -4.63 8.81 0.48; N -2.04 5.88 0.15; N 2.52 2.68 0.40"}}, {"copies": 10, "per_nm²": 8.3, "in_rev-vdW-DF2": {"copies_by_their_bonds": {"N to 4 Mo": 4, "N to 2 Mo": 2, "N to 3 Mo": 2, "N to 5 Mo": 2}, "bonds_to_the_slab_Å": {"N–Mo": "1.84 to 2.40"}, "to_the_nearest_other_copy_Å": "2.95 to 3.69", "mean_bader_charge_e": -1.27, "work_function_eV": 4.6, "largest_move_of_a_slab_atom_Å": 1.33, "the_last_copy_is_bonded": "N to 5 Mo", "the_last_copy's_wavenumbers_cm-1": "262 581 669", "structure_Å": "N 8.25 0.90 0.47; N 1.13 8.14 1.28; N 2.13 3.10 0.46; N 4.43 8.83 1.23; N -4.21 8.52 0.39; N -0.91 5.84 0.24; N 7.14 4.25 0.84; N -0.37 1.36 1.00; N 3.91 6.12 -0.47; N 4.67 0.36 -0.36"}}, {"copies": 14, "per_nm²": 11.6, "in_rev-vdW-DF2": {"copies_by_their_bonds": {"N to 4 Mo": 7, "N to 5 Mo": 3, "N to 2 Mo": 2, "N to 3 Mo": 2}, "bonds_to_the_slab_Å": {"N–Mo": "1.82 to 2.35"}, "to_the_nearest_other_copy_Å": "2.46 to 3.02", "copies_under_a_slab_atom": 2, "mean_bader_charge_e": -1.25, "work_function_eV": 4.76, "largest_move_of_a_slab_atom_Å": 1.22, "the_last_copy_is_bonded": "N to 4 Mo", "the_last_copy's_wavenumbers_cm-1": "282 456 601"}}, {"copies": 17, "per_nm²": 14.1, "in_rev-vdW-DF2": {"copies_by_their_bonds": {"N to 5 Mo": 5, "N to 4 Mo": 5, "N to 2 Mo": 4, "N to 3 Mo": 2, "N to 6 Mo": 1}, "bonds_to_the_slab_Å": {"N–Mo": "1.75 to 2.48"}, "to_the_nearest_other_copy_Å": "2.40 to 3.51", "copies_under_a_slab_atom": 5, "mean_bader_charge_e": -1.23, "work_function_eV": 5.09, "largest_move_of_a_slab_atom_Å": 1.49, "the_last_copy_is_bonded": "N to 5 Mo", "the_last_copy's_wavenumbers_cm-1": "436 601 663", "structure_Å": "N -0.24 6.10 1.36; N -0.73 3.00 1.13; N -1.63 8.02 -0.45; N -3.90 7.25 -0.40; N 4.65 6.60 -0.63; N 8.47 0.83 0.61; N 6.55 5.35 1.22; N 2.31 4.27 1.07; N 4.73 3.23 0.43; N 2.02 7.68 -0.38; N -6.93 9.13 -1.30; N -0.88 -0.82 1.52; N 5.60 0.14 0.48; N 3.93 6.67 1.93; N 2.15 0.77 0.28; N -2.59 4.77 0.38; N 7.45 3.18 -0.53"}}, {"copies": 21, "per_nm²": 17.5, "in_rev-vdW-DF2": {"copies_by_their_bonds": {"N to 4 Mo": 7, "N to 5 Mo": 5, "N to 1 Mo": 4, "N to 3 Mo": 2, "N to 2 Mo": 2, "N to 6 Mo": 1}, "bonds_to_the_slab_Å": {"N–Mo": "1.65 to 2.65"}, "to_the_nearest_other_copy_Å": "2.27 to 3.05", "copies_under_a_slab_atom": 6, "mean_bader_charge_e": -1.15, "work_function_eV": 6.54, "largest_move_of_a_slab_atom_Å": 1.32, "the_last_copy_is_bonded": "N to 5 Mo", "the_last_copy's_wavenumbers_cm-1": "420 636 649"}}, {"copies": 22, "per_nm²": 18.3, "in_rev-vdW-DF2": {"copies_by_their_bonds": {"N to 4 Mo": 8, "N to 5 Mo": 6, "N to 1 Mo": 4, "N to 2 Mo": 3, "N to 3 Mo": 1}, "bonds_to_the_slab_Å": {"N–Mo": "1.66 to 2.60"}, "to_the_nearest_other_copy_Å": "2.45 to 2.99", "copies_under_a_slab_atom": 7, "mean_bader_charge_e": -1.14, "work_function_eV": 6.5, "largest_move_of_a_slab_atom_Å": 1.64, "the_last_copy_is_bonded": "N to 2 Mo", "the_last_copy's_wavenumbers_cm-1": "264 365 705"}}, {"copies": 23, "per_nm²": 19.1, "in_rev-vdW-DF2": {"copies_by_their_bonds": {"N to 5 Mo": 7, "N to 4 Mo": 7, "N to 1 Mo": 6, "N to 3 Mo": 2, "N to 2 Mo": 1}, "bonds_to_the_slab_Å": {"N–Mo": "1.66 to 2.41"}, "to_the_nearest_other_copy_Å": "2.49 to 3.06", "copies_under_a_slab_atom": 8, "mean_bader_charge_e": -1.14, "work_function_eV": 6.9, "largest_move_of_a_slab_atom_Å": 1.65, "the_last_copy_is_bonded": "N to 1 Mo", "the_last_copy's_wavenumbers_cm-1": "154 196 973", "structure_Å": "N -2.11 8.10 -0.59; N 0.96 8.05 1.97; N -2.57 7.50 2.48; N 1.32 3.53 -0.57; N 0.77 4.38 2.33; N 2.09 8.17 -0.47; N 2.86 5.57 0.32; N -0.51 9.88 0.27; N -1.51 1.72 0.60; N 6.87 6.79 0.34; N 7.41 2.98 -0.51; N 8.26 2.84 2.63; N 4.09 7.97 1.26; N 8.05 0.40 0.54; N 1.94 0.93 0.39; N 5.25 4.86 -0.60; N 5.08 5.44 2.48; N 6.11 9.25 -0.56; N 4.71 2.20 -0.59; N -5.89 10.09 2.48; N -0.72 6.20 0.43; N 8.94 4.90 0.59; N 4.15 1.49 2.43"}}, {"copies": 24, "per_nm²": 20.0, "in_rev-vdW-DF2": {"copies_by_their_bonds": {"N to 4 Mo": 7, "N to 5 Mo": 7, "N to 1 Mo": 5, "N to 3 Mo": 3, "N to 6 Mo": 1, "N to 2 Mo": 1}, "bonds_to_the_slab_Å": {"N–Mo": "1.65 to 2.50"}, "to_the_nearest_other_copy_Å": "2.40 to 3.14", "copies_under_a_slab_atom": 8, "mean_bader_charge_e": -1.13, "work_function_eV": 6.84, "largest_move_of_a_slab_atom_Å": 1.34, "the_last_copy_is_bonded": "N to 4 Mo", "the_last_copy's_wavenumbers_cm-1": "431 450 558"}}, {"per_nm²": 20.8, "in_rev-vdW-DF2": {"copies_by_their_bonds": {"N to 5 Mo": 7, "N to 4 Mo": 6, "N to 1 Mo": 6, "N to 3 Mo": 4, "N to 2 Mo": 2}, "bonds_to_the_slab_Å": {"N–Mo": "1.65 to 2.50"}, "to_the_nearest_other_copy_Å": "2.48 to 3.01", "copies_under_a_slab_atom": 8, "mean_bader_charge_e": -1.1, "work_function_eV": 6.99, "largest_move_of_a_slab_atom_Å": 1.62, "the_last_copy_is_bonded": "N to 1 Mo", "the_last_copy's_wavenumbers_cm-1": "175 228 991", "structure_Å": "N 8.96 5.26 0.58; N -0.50 6.08 0.27; N 6.71 6.86 0.38; N -1.99 7.98 -0.67; N 8.34 3.13 2.61; N 0.83 8.02 2.00; N 5.02 5.53 2.55; N 0.72 4.36 2.40; N -5.91 10.09 2.40; N -0.48 9.85 0.17; N 4.82 0.74 2.71; N 6.11 9.30 -0.59; N -1.55 1.85 0.59; N 7.46 3.05 -0.45; N 5.21 4.84 -0.54; N 1.85 1.01 0.32; N 1.36 3.53 -0.61; N 2.04 8.11 -0.46; N 2.86 5.57 0.40; N 8.06 0.34 0.57; N 4.04 8.02 1.30; N 4.81 2.00 -0.60; N -2.85 9.19 1.32; N 3.44 2.83 1.37; N -3.55 6.95 2.93"}}], "denser_layers": "With 26 copies PET-MAD's relaxations left no such layer: two copies came within bonding distance (22 starts); one of the slab's atoms left its site (10 starts). DFT didn't try that count. So the last row is where the search ended, and a real layer may saturate before or after it.", "lower_structures": ["In rev-vdW-DF2, with 22 in the cell, a start in which one of the slab's atoms left its site ended 0.48 eV a cell lower, so that layer is at best metastable."], "whether_the_methods_agree_on_further_copies": {"margin_eV": 0.05, "on_each_member's_sign": {"agree": 2, "disagree": 0}, "on_each_pair's_order": {"agree": 0, "disagree": 0, "too_close_to_tell": 1}}, "doubts": ["Some of these results are doubtful; see the notes after them."], "notes_on_the_results": {"doubts": ["With 10, 14, 17, 21, 22, 23, 24, 25 in the cell, atoms of the slab move by up to 1.6 Å, which the listed structures don't show. So those energies include a lifting of atoms or a rebuilding of the face, which wasn't searched for itself. They can lie several eV a cell above the lowest, so no further copy's energy is listed between such a row and the next."]}, "run_times": ["a search for a fragment's layers with the learned potential PET-MAD (112 atoms): 3,394 s on 16 vCPUs (AMD EPYC).", "anneals by molecular dynamics, and relaxations with a learned potential, and not DFT, 10 runs (85 to 109 atoms): 117 to 202 s each on one shared H100.", "relaxations with a learned potential, and not DFT, 10 runs (85 to 109 atoms): 1 to 2 s each on one shared H100.", "rev-vdW-DF2 relaxation of a slab in our DFT code, 40 runs (84 to 109 atoms): 71 to 653 s each on 16 vCPUs (AMD EPYC, Intel Xeon).", "rev-vdW-DF2 single point on a slab in our DFT code, with a search for lower electronic states, 12 runs (84 to 109 atoms): 55 to 1,969 s each on 16 vCPUs (AMD EPYC, Intel Xeon).", "r²SCAN+rVV10 single point on a slab in our DFT code, with a search for lower electronic states, 11 runs (84 to 109 atoms): 183 to 646 s each on 16 vCPUs (AMD EPYC, Intel Xeon).", "optB88-vdW single point on a slab in our DFT code, with a search for lower electronic states, 11 runs (84 to 109 atoms): 68 to 426 s each on 16 vCPUs (AMD EPYC, Intel Xeon).", "RPBE single point on a slab in our DFT code, with a search for lower electronic states, 11 runs (84 to 109 atoms): 64 to 286 s each on 16 vCPUs (AMD EPYC, Intel Xeon).", "rev-vdW-DF2 force constants of an adsorbate by finite differences in our DFT code, 10 runs (85 to 109 atoms): 119 to 377 s each on 16 vCPUs (AMD EPYC, Intel Xeon)."]}